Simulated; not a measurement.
{"formula": "FrSb2S4", "space_group": "P-1", "property": "electric field gradients and quadrupole couplings", "method": {"name": "r²SCAN+rVV10", "program": "dft", "known_error": "In our tests on 74 crystals, 83 quadrupole couplings of various elements lay typically 10% from the measured ones, and within 25% four times in five, though small ones can be far off."}, "notes": ["The gradients are for atoms at rest. Vzz is the tensor's principal value of largest size. A coupling is the size of eQVzz/h, for the isotope's tabulated quadrupole moment Q (Stone, IAEA, INDC(NDS)-0833, 2021). A site's number counts its element's sites in the structure's order.", "Spin–orbit coupling is left out, which can move the gradients at and beside Sb. In our tests it moved some heavy elements' by next to nothing, and Bi's in Bi₂Se₃ by over half.", "We haven't compared a gradient at Fr with measurement, so the known error doesn't cover it.", "The remaining notes are on the crystal's structure and ground state.", "Nearly all the compounds of Fr from which the hull is built are copies of like elements' compounds, so a missing competing phase is likelier than usual.", "The gap in r²SCAN+rVV10 is typically 20 to 30% too narrow, by our tests."], "caution": "Some of these results are doubtful; see the notes after them.", "values": {"sites": {"Fr": {"Vzz_1e21_V_per_m2": -11.6, "asymmetry": 0.16}, "Sb1": {"Vzz_1e21_V_per_m2": -25.4, "asymmetry": 0.21, "Vzz_axis": "at 27° to its shortest bond (to S)", "isotope": "121Sb", "quadrupole_coupling_size_MHz": 333, "highest_NQR_line_MHz": 99.1}, "Sb2": {"Vzz_1e21_V_per_m2": -23.8, "asymmetry": 0.58, "Vzz_axis": "at 46° to its shortest bond (to S)", "isotope": "121Sb", "quadrupole_coupling_size_MHz": 313, "highest_NQR_line_MHz": 88.7}, "S1": {"Vzz_1e21_V_per_m2": 11.0, "asymmetry": 0.94, "isotope": "33S", "quadrupole_coupling_size_MHz": 18.4, "highest_NQR_line_MHz": 10.5}, "S2": {"Vzz_1e21_V_per_m2": 11.4, "asymmetry": 0.39, "isotope": "33S", "quadrupole_coupling_size_MHz": 19.1, "highest_NQR_line_MHz": 9.77}, "S3": {"Vzz_1e21_V_per_m2": -13.3, "asymmetry": 0.72, "isotope": "33S", "quadrupole_coupling_size_MHz": 22.3, "highest_NQR_line_MHz": 12.1}, "S4": {"Vzz_1e21_V_per_m2": 24.1, "asymmetry": 0.75, "isotope": "33S", "quadrupole_coupling_size_MHz": 40.4, "highest_NQR_line_MHz": 22.0}}}, "structure": {"cell": {"a": 6.469, "b": 6.76, "c": 9.688, "alpha": 80.33, "beta": 88.97, "gamma": 75.28}, "sites": [["Fr", "2i", 0.1772, 0.1643, 0.0684], ["Sb", "2i", 0.1602, 0.1839, 0.5457], ["Sb", "2i", 0.4149, 0.5941, 0.6759], ["S", "2i", 0.0875, 0.475, 0.7129], ["S", "2i", 0.2041, 0.8411, 0.4108], ["S", "2i", 0.3119, 0.9265, 0.7618], ["S", "2i", 0.4131, 0.5767, 0.0761]], "relaxed_in": "r²SCAN+rVV10", "starting_structure": "a guess, made by putting other elements into another crystal's structure, with its cell estimated from like compounds, by learned potentials and a fit to DFT's volumes"}, "ground_state": {"method": "r²SCAN+rVV10", "program": "dft", "energy_above_hull_meV_per_atom": 0, "magnetic_order": "none"}, "notes_on_the_results": {"notes": ["By Löwdin's projections, Sb1's p orbital along the axis of Vzz holds 0.94 electrons, and the two across it 0.74 each on average; Sb2's p orbital along the axis of Vzz holds 0.99 electrons, and the two across it 0.75 each on average. These counts move charge from anions to cations, so they compare only between sites with like neighbours, and to about 0.03 electron. In our tests such counts followed large changes of a gradient, but not always those of about 10%.", "Where the asymmetry is near 1, Vzz's sign and axis say little."]}, "run_times": {"this_property": ["r²SCAN+rVV10 single point with electric field gradients (14 atoms, 100 k-points): 22 s on 16 vCPUs (Intel Xeon).", "r²SCAN+rVV10 single point (14 atoms, 100 k-points): 45 s on 16 vCPUs (Intel Xeon).", "Together these used 18 vCPU-minutes."]}}